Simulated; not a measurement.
{"what": "One He atom of 25 eV hits bare W(100), along the normal, as an ion from a plasma would", "aimed_at": "point 30 of an evenly scattered sequence", "series": "Other records change one of the energy, the projectile, the angle, the aim and the surface.", "method": "Born–Oppenheimer dynamics on r²SCAN forces from plane-wave PAW DFT in VASP, at a cutoff of 400 eV, with the PAW files W_sv_GW and He_GW, one k-point off Γ, Gaussian smearing of 0.2 eV and no dipole correction. Our script moved the atoms by velocity Verlet, with a varying time step. The slab was relaxed in r²SCAN, to forces of 0.04 eV/Å, and starts at rest, with no thermal or zero-point motion. The He arrives as a neutral atom with 25 eV far from the surface, and stands for an ion that has been neutralised on its way in. The atoms at the slab's back are on weak springs, with friction and a mass of at least 16 daltons, so that they take up the shock as a deep solid would. Atoms over 3.6 Å to the side of the first contact have a weaker friction, which takes up what would have spread sideways, unless the projectile has touched them or they're off their sites. Spin-polarised states are tried as atoms come loose, but only for H and for those with two or more unpaired electrons when free, and not always for fast ones, which can be taken out from 1 Å beyond a bond's length. If a trial's state is lower, and the atom or group that gains the moment is loose, that gets the difference back as motion, having been pulled back by too high a state. Otherwise the difference is lost. Whatever comes clear of the slab is taken out of the cell, and its energy is corrected for the rest of its way by calculating it and the slab apart. The run ends 60 fs after the last atom had 1 eV or was on its way out, or at a limit of time or steps. It goes on for up to 510 fs after the hardest collision while a halogen, or a projectile heavier than He, is driven in and most of the energy is potential, since it may then rebound. If a bond has changed, an atom other than H is over 2 Å from its place, or the slab has gained or lost an atom, it's then relaxed with its back held, which is a sudden quench.", "surface": "The slab was cut from the bulk crystal, with 7 atomic layers. The lowest 2 are held at the bulk's places. The cell is narrower than the usual one, in which the electrons converged too slowly. That should matter little, since He of this energy hardly moves W. For this impact it was thickened by 1.6 Å of its crystal. The cell is W₆₄, over 80 Å², and 11.1 Å thick. Here only 8 atoms count as its back, and the rest are free. In r²SCAN its top layer relaxed into the c(2×2) zigzag, with its atoms 0.28 Å to either side of their ideal places.", "known_errors": "This is one trajectory, and no yield or mean. The first collision changes smoothly with the aim and the energy, but what leaves and what damage stays can change wholly with a shift of a few tenths of an Å, as a real surface's vibrations would bring. The surface is undamaged, where one under a plasma is soon disordered. The electrons stay in their ground state, so an ion's neutralisation energy and any heating of the electrons are left out. Along the part of its path that lies no more than 1 Å outside the slab, Lindhard and Scharff's formula puts the projectile's loss to them at 7.7 eV (31% of its energy), which is only a rough guide for so slow an atom. The usual cells' sizes and frictions were tested with the learned potential NEP89 and a ZBL repulsion, on 780 impacts of Ar at 25 to 75 eV on 13 surfaces, against cells of about 800 to 1,500 atoms, which for the amorphous ones were wider but no deeper. The projectile's fate was the same in 97%, and the energy that it kept differed by a mean 0.4% of the impact's. Where either cell lost an atom off its top, both lost as many in about 70%. The counts of broken bonds differed by 28% of their mean. In r²SCAN this method passed our check against measured scattering and trapping of noble gases on Pt and W, which doesn't test damage or sputtering. For Xe of 4 to 14 eV on Pt(111), the 89 of 96 trajectories that left at the measured angles lost a mean 47% of their energy, against 53% measured at 800 K (Rettner, Barker and Bethune, Phys. Rev. Lett. 67, 2183 (1991), read off a later replot). Their mean error was 11% of the loss, and 34% of its larger changes, of which 94% had the right sign. That met the mark that we had set beforehand. Of He atoms of 8, 15 and 25 eV on W(100), in a narrower cell of 64 atoms with the c(2×2) reconstruction, 0 of 32, 4 of 32, 9 of 32 weren't reflected, which a thin slab and a short run overstate, against 1%, 6%, 20% measured (van Gorkum and Kornelsen, Radiat. Eff. 52, 25 (1980)). That met the mark that we had set beforehand.", "depths": "Depths count down from the host's top, which is the highest atom of its own elements in the slab at rest, outside any loose molecule, and are negative above that. Bonds are judged by distance.", "first_atoms_near_the_line_of_flight_in_r²SCAN": [{"atom": "W", "depth_Å": 0.0, "off_the_line_by_Å": 1.86, "bonded_to": "9 W", "its_shortest_bond_Å": 2.49, "Bader_charge_e": -0.11}, {"atom": "W", "depth_Å": 0.0, "off_the_line_by_Å": 1.91, "bonded_to": "9 W", "its_shortest_bond_Å": 2.49, "Bader_charge_e": -0.11}, {"atom": "W", "depth_Å": 1.5, "off_the_line_by_Å": 0.93, "bonded_to": "13 W", "its_shortest_bond_Å": 2.49, "Bader_charge_e": 0.07}, {"atom": "W", "depth_Å": 3.1, "off_the_line_by_Å": 1.67, "bonded_to": "14 W", "its_shortest_bond_Å": 2.72, "Bader_charge_e": 0.02}], "outcome_in_r²SCAN": "The He hasn't left by the end, when it's 5.6 Å beneath the host's top, with 0.6 eV of kinetic energy. Once relaxed it lies 5.4 Å beneath the host's top, 1.91 Å from the nearest W. Nothing leaves within 281 fs. Once relaxed, the slab's remaining atoms are within 0.2 Å of their places, and no bond between them is broken or new.", "the_trajectory_in_r²SCAN": {"fs": 281, "steps": 339, "the_projectile's_greatest_depth_Å": 8.85, "its_closest_approaches_Å": {"W": 1.04}, "greatest_kinetic_energy_of_one_of_the_slab's_atoms_eV": {"W": {"in_the_trajectory": 1.69, "from_a_head-on_collision_of_two_free_atoms": 2.09}}, "where_the_energy_is_at_the_end_eV": {"the_motion_of_all_that_left": 0.0, "the_motion_of_all_that_stayed": 7.29, "potential_energy": 14.72, "taken_up_by_friction": 3.2, "lost_by_the_total's_error": -0.22}, "some_steps": {"columns": ["fs", "the projectile's depth, Å", "its kinetic energy, eV", "its nearest atom, Å", "the slab's kinetic energy, eV", "the potential energy, eV"], "rows": [[0.4, -2.97, 24.93, "W 3.51", 0.0, 0.06], [2.3, -2.32, 24.78, "W 2.98", 0.0, 0.22], [4.1, -1.67, 24.4, "W 2.51", 0.0, 0.6], [6.0, -1.02, 23.62, "W 2.13", 0.0, 1.38], [8.0, -0.37, 22.07, "W 1.90", 0.0, 2.94], [10.0, 0.27, 19.53, "W 1.55", 0.01, 5.45], [12.3, 0.9, 12.74, "W 1.20", 0.12, 12.23], [14.8, 1.39, 16.74, "W 1.49", 0.43, 7.79], [38.7, 6.99, 1.27, "W 1.04", 1.55, 22.33], [49.2, 5.82, 8.89, "W 1.24", 3.8, 12.45], [91.6, 2.33, 6.62, "W 1.37", 2.69, 15.67], [149.1, 8.48, 2.79, "W 1.42", 7.49, 14.43], [276.2, 5.82, 0.61, "W 1.71", 6.77, 14.7]]}}, "the_hardest_collision": {"about": "The step with the greatest force on the projectile, before anything had left. Its potential energy counts from the slab at rest and the projectile far away, and is a single point in each method on r²SCAN's structures. ", "fs": 38.7, "depth_Å": 6.99, "nearest_atom": "W", "distance_Å": 1.04, "r²SCAN_force_eV_per_Å": 80.8, "the_projectile's_kinetic_energy_eV": 1.27, "potential_energy_eV": {"r²SCAN": 22.33, "r²SCAN+rVV10": 22.28, "PBEsol": 21.78, "RPBE": 22.89}, "the_methods'_spread": "1.11 eV, which is 4% of the impact's energy"}, "afterwards": {"about": "The slab was relaxed in r²SCAN to forces of 0.05 eV/Å, which can leave a few tenths of an eV of strain. The lasting energy is that of this slab over the untouched slab's and the free projectile's. The other methods' are single points on r²SCAN's structures. One k-point couples the damage to its periodic images, so each method's value includes +0.13 eV, by which a shifted 2×2 mesh changes r²SCAN's on the same structures.", "lasting_energy_eV (negative is downhill)": {"r²SCAN": 6.21, "r²SCAN+rVV10": 6.18, "PBEsol": 5.86, "RPBE": 6.54}, "methods_on_its_sign": "they agree", "the_projectile's_place": "4.02 2.67 -5.40"}, "starting_structure": {"about": "36 atoms at and beneath the first contact, relaxed in r²SCAN. All places are in Cartesian Å, with x and y from the aim, and z from the host's top. The line of flight crosses x = y = 0 at z = 2.00.", "cell": [[0.0, 8.942, 0.0], [-8.942, -4.471, 0.0], [0.0, 0.0, 25.1]], "atoms": ["W -1.58 -0.99 0.00", "W 0.63 1.80 0.00", "W 0.63 -2.67 0.00", "W 2.89 -0.99 0.00", "W -1.58 3.48 0.00", "W -3.84 1.80 0.00", "W 2.89 3.48 0.00", "W -3.84 -2.67 0.00", "W 0.64 -0.67 -1.50", "W -1.59 1.48 -1.50", "W 2.88 1.49 -1.50", "W -1.59 -2.99 -1.50", "W 0.64 3.80 -1.50", "W -3.83 -0.67 -1.50", "W 2.88 -2.99 -1.50", "W 5.11 -0.67 -1.50", "W 0.65 1.54 -3.10", "W -1.59 -0.73 -3.10", "W 2.88 -0.72 -3.10", "W 0.65 -2.93 -3.10", "W -1.59 3.74 -3.10", "W -3.82 1.54 -3.10", "W 2.89 3.75 -3.10", "W -3.82 -2.93 -3.10", "W 0.65 -0.71 -4.66", "W -1.58 1.53 -4.66", "W 2.89 1.53 -4.66", "W -1.58 -2.94 -4.66", "W 0.65 3.76 -4.66", "W -3.82 -0.71 -4.66", "W 2.89 -2.94 -4.66", "W 5.12 -0.71 -4.66", "W 0.66 1.53 -6.27", "W -1.58 -0.71 -6.27", "W 2.89 -0.71 -6.27", "W 0.66 -2.94 -6.27"]}, "run_times": ["r²SCAN relaxation in VASP, 3 runs (64 atoms): 2,251 to 3,655 s each on 32 vCPUs (AMD EPYC).", "single points of a free atom or molecule in VASP, in several spin states (r²SCAN) (1 atoms): 33 s on 16 vCPUs (AMD EPYC).", "a leg of a r²SCAN trajectory in VASP, 2 runs (65 atoms): 9,177 to 12,056 s each on 32 vCPUs (AMD EPYC).", "r²SCAN relaxation in VASP, after an impact (65 atoms): 1,276 s on 32 vCPUs (Intel Xeon).", "single points in VASP (r²SCAN, r²SCAN+rVV10, PBEsol, RPBE), 3 runs (64 to 65 atoms): 1,292 to 1,762 s each on 32 vCPUs (AMD EPYC, Intel Xeon).", "single points of a free atom or molecule in VASP, in several spin states (r²SCAN, r²SCAN+rVV10, PBEsol, RPBE) (1 atoms): 79 s on 16 vCPUs (AMD EPYC).", "single point in VASP (r²SCAN), 2 runs (64 to 65 atoms): 1,203 to 1,323 s each on 32 vCPUs (AMD EPYC, Intel Xeon).", "r²SCAN single point in VASP, with Bader's charges by critic2 (64 atoms): 726 s on 32 vCPUs (Intel Xeon)."]}